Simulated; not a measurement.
{"step": "Zr(CH3O)(MeCp)2(CH3)* → Zr(cyclo[C(CH2)CHCHCHCH])(CH3O)(MeCp)(CH3)* + H*", "abbreviations": {"MeCp": "methylcyclopentadienyl, C6H7"}, "face": "D0₂₃-ZrAl₃(110)", "about": "Part of a network of reactions for the thermal atomic layer deposition of ZrAl3 on itself. The slab was cut from the crystal at rev-vdW-DF2's lattice (a = 4.007, c = 17.296 Å), and is 8.6 Å thick, with its lowest 57% of atoms held and Al outermost. In rev-vdW-DF2 it had the lowest surface energy of 26 endings of 5 low-index faces that aren't polar, each in its smallest cell, at chemical potentials midway between those of the film's equilibria with its two neighbouring solids. In rev-vdW-DF2's tests of this slab with Cl, CO and an adatom, a finer k-mesh than the energies' moved an energy of adsorption by up to 0.03 eV (1.9%), a wider cell (where the site was the same) by 0.01 eV (0.7%), and more held layers by 0.05 eV (3.6%), where the percentages are of those energies' mean size. The film is taken to be this form of the crystal, though it may grow in another, or be amorphous.", "method": "Plane-wave PAW DFT in our DFT code. rev-vdW-DF2 made the structures and vibrations, from starts that learned potentials proposed, and r²SCAN+rVV10, optB88-vdW and RPBE are single points on those structures. optB88-vdW is close kin to rev-vdW-DF2, so their agreement shows little, and RPBE has no dispersion, so it binds large fragments too weakly. A star marks what is adsorbed. Each fragment is alone in its cell on a clean face, where a film that grows is crowded and rough. Energies are electronic, with no zero-point energy unless they say so. The slab is Al110Zr30, with its lowest 80 atoms held, in a cell of 2.45 nm² by 27.5 Å, with a dipole correction. Its k-mesh is 2×2 shifted for structures and 2×2 shifted for energies, which are extrapolated from a Gaussian smearing of 0.2 eV. Each energy had a search for lower electronic states. rev-vdW-DF2's also tested for a magnet, and the other methods have spin only where it found one. Wavenumbers are with the slab held still, so by the reduced mass the stretch of a bond to one of its atoms is too low, by up to about half where that atom is much the lighter. Reactants and products are each at their lowest found, and apart, from runs that aren't among those timed here. For a metal complex that any cycle doses, a whole silane, H2, O2, O3 and N2O, that is only among the forms in which it lands from the gas. Free molecules and solids were relaxed in rev-vdW-DF2 too, in cells and meshes of their own, and each method has one cutoff for them and the slab. Atoms count as bonded within 1.22 times the sum of their covalent radii plus 0.1 Å, and hollows of different stacking aren't told apart.", "search": "The learned potential PET-MAD began 18 scans and 40 guesses with the bonds half made, and refined the lowest, which it also tried at 24 other places. Another learned potential climbed from 32 copies of the lowest tops. DFT tried 4 of the lowest paths, and a lower one may exist. Moves between sites and conformers are taken to be faster than the step. One calculator jumped between all these structures, which is the likely cause of any warning on its trajectory's energy.", "known_errors": ["Against 15 barriers of small molecules on Ru, Rh, Ir and NiAl, derived from measurements (three are those of functionals that match molecular beams, one of them RPBE), the mean absolute error was 0.41 eV (46% of the mean size) in rev-vdW-DF2, 0.50 (55%) in r²SCAN+rVV10, 0.35 (39%) in optB88-vdW and 0.16 (18%) in RPBE. On average rev-vdW-DF2 put the 7 from the gas 0.56 eV (77%) too low, the 5 splittings on the surface 0.29 eV (31%) too low and the 3 recombinations 0.28 eV (22%) too high. In rev-vdW-DF2, 29 differences between them of over 0.2 eV (0.87 on average) were 58% off, and 86% had the right sign. So rev-vdW-DF2 missed our pass mark (0.2 eV and 25%, with differences under 50% off and 85% right in sign). RPBE met it. Trends between faces are barely tested. No measured case had a halogen, a precursor or a large ligand, or was on Mo or a silicide.", "In all 26 whole reactions that were checked against tabulated enthalpies (of metal halides, carbonyls and RuO₄), all four methods put the way from the gaseous precursor to the film too far uphill, by a mean 1.6 to 1.9 eV a molecule (47% to 57% of the mean size). Their spread doesn't show this error, and how it's shared among the steps is unknown.", "A random 162 steps were searched again on PET-MAD alone, about three times as hard and from another seed. In rev-vdW-DF2 its top was over 0.1 eV lower (about 14% of a typical barrier) in 24, and that much higher in 11. Only 10 of the lower ones were converged saddles that lead to the products, and those were at most 0.5 eV lower.", "As a test of the program alone, VASP made r²SCAN+rVV10 single points on the same structures for 1099 steps of smaller fragments without spin. Its barriers differed from our DFT code's by a mean 0.004 eV (0.6% of their mean size), and by at most 0.03."], "outcome": "The top is a saddle that was converged on DFT's forces, with a negative curvature along its mode. DFT relaxations from its two sides gave the structures before and after it. Those could stop at 0.05 eV/Å, so either may be a shelf and no true minimum.", "top_above_the_reactants_eV": {"rev-vdW-DF2": 1.58, "r²SCAN+rVV10": 1.63, "optB88-vdW": 1.64, "RPBE": 1.76, "range": "0.18 eV, 11% of their mean size (0.06 eV without RPBE)"}, "top_above_the_free_molecule_eV": {"rev-vdW-DF2": 0.27, "r²SCAN+rVV10": 0.21, "optB88-vdW": 0.17, "RPBE": 1.97, "range": "1.80 eV, 275% of their mean size (0.10 eV without RPBE)", "signs": "agree"}, "reaction_energy_eV": {"rev-vdW-DF2": -0.02, "r²SCAN+rVV10": -0.02, "optB88-vdW": -0.03, "RPBE": 0.18, "range": "0.21 eV, of values near zero (0.01 eV without RPBE)", "signs": "too near zero to tell"}, "rates": {"about": "By transition-state theory, at kT/h over the highest in free energy of the top and the two sides, with no tunnelling, diffusion or count of equivalent paths. Where two fragments meet, a constant is per site, and is to be multiplied by both coverages. The adsorbate's atoms vibrate harmonically on a rigid slab, with imaginary modes and those under 50 cm⁻¹ raised to that, which understates the entropy of what is loosely bound.", "°C": [200, 300, 400], "forward": {"rev-vdW-DF2_zero_point_change_to_the_top_eV": -0.19, "rev-vdW-DF2_prefactor_over_the_top_at_300_°C_per_s": "2.7e+12", "log10_rate_constant_per_s": {"rev-vdW-DF2": [-2.4, 0.2, 2.1], "r²SCAN+rVV10": [-3.0, -0.3, 1.7], "optB88-vdW": [-3.1, -0.4, 1.6], "RPBE": [-4.4, -1.4, 0.7], "range": [2.0, 1.6, 1.4], "range_without_RPBE": [0.7, 0.6, 0.5]}}, "backward": {"rev-vdW-DF2_zero_point_change_to_the_top_eV": -0.04, "rev-vdW-DF2_prefactor_over_the_top_at_300_°C_per_s": "2.0e+13", "log10_rate_constant_per_s": {"rev-vdW-DF2": [-3.4, -0.4, 1.7], "r²SCAN+rVV10": [-4.1, -1.0, 1.2], "optB88-vdW": [-4.2, -1.0, 1.1], "RPBE": [-3.1, -0.2, 1.9], "range": [1.1, 0.8, 0.8], "range_without_RPBE": [0.8, 0.6, 0.6]}}, "from_the_gas": {"about": "Of an ideal gas that is trapped at every collision, and then either leaves or takes this step, on 15 sites a nm².", "collisions_per_site_and_s_at_10_Pa": [4700.0, 4300.0, 3900.0], "log10_chance_per_collision": {"rev-vdW-DF2": [-9.4, -9.0, -8.7], "r²SCAN+rVV10": [-8.8, -8.5, -8.2], "optB88-vdW": [-8.3, -8.1, -7.9], "RPBE": [-27.5, -24.0, -21.4], "range": [19.2, 15.9, 13.5], "range_without_RPBE": [1.1, 0.9, 0.8]}}}, "in_rev-vdW-DF2": {"apart": {"Zr(CH3O)(MeCp)2(CH3)*": "O to 1 Al", "Zr(cyclo[C(CH2)CHCHCHCH])(CH3O)(MeCp)(CH3)*": "C to 1 Al; O to 1 Al", "H*": "H to 2 Al"}, "along_the_path": {"before": {"eV_against_the_top_on_the_structures_mesh": -1.52, "parting_C19–H21_Å": 1.1, "bonded": "O to 1 Al"}, "top": {"eV_against_the_top_on_the_structures_mesh": 0.0, "parting_C19–H21_Å": 1.64, "bonded": "C to 1 Al; H to 1 Al; O to 1 Al"}, "after": {"eV_against_the_top_on_the_structures_mesh": -1.58, "parting_C19–H21_Å": 2.97, "bonded": "C to 1 Al; H to 2 Al and 1 Zr; O to 1 Al"}}, "at_the_top": {"bonds_to_the_slab_Å": {"C19–Al(s)": [2.37], "H21–Al(s)": [1.74], "O36–Al(s)": [1.89]}, "own_bonds_Å": {"Zr1–C2": 2.28, "Zr1–C10": 2.54, "C6–C10": 1.5, "Zr1–C11": 2.51, "C10–C11": 1.43, "Zr1–C13": 2.54, "C11–C13": 1.42, "Zr1–C15": 2.56, "C13–C15": 1.42, "Zr1–C17": 2.56, "C10–C17": 1.42, "C15–C17": 1.42, "Zr1–C23": 2.63, "C19–C23": 1.48, "Zr1–C24": 2.51, "C23–C24": 1.43, "Zr1–C26": 2.48, "C24–C26": 1.42, "Zr1–C28": 2.51, "C26–C28": 1.42, "Zr1–C30": 2.57, "C23–C30": 1.42, "C28–C30": 1.42, "Zr1–O36": 2.16, "C32–O36": 1.44}, "bader_charge_e": -1.03, "bader_charges_e": {"Zr1": 2.04, "C2": -0.44, "C6": 0.04, "C10": -0.14, "C11": -0.17, "C13": -0.12, "C15": -0.15, "C17": -0.13, "C19": -0.29, "C23": -0.07, "C24": -0.18, "C26": -0.16, "C28": -0.14, "C30": -0.15, "C32": 0.45, "O36": -1.34}, "work_function_eV": {"clean": 4.21, "with_it": 3.48}, "largest_move_of_a_slab_atom_Å": 0.17, "wavenumbers_cm-1": "1318i 30 34 37 53 61 81 98 113 144 150 155 169 184 190 202 207 225 234 243 259 265 280 307 322 324 342 349 376 442 463 475 515 590 600 602 619 629 657 666 778 783 786 790 801 830 837 840 859 879 891 921 927 963 971 978 1013 1021 1032 1037 1045 1055 1057 1066 1086 1123 1144 1219 1224 1229 1241 1338 1347 1361 1369 1376 1381 1382 1390 1402 1411 1412 1421 1433 1437 1455 1460 1480 1484 2871 2900 2933 2944 2950 2967 2988 2991 2998 3003 3018 3095 3113 3121 3129 3133 3141 3156 3160", "structure_Å": "Zr1 0.00 0.00 3.50; C2 -0.20 -2.10 2.63; H3 -0.42 -2.91 3.35; H4 -1.05 -2.06 1.92; H5 0.71 -2.36 2.08; C6 1.44 1.99 6.13; H7 1.47 2.93 5.56; H8 0.49 1.95 6.67; H9 2.24 2.05 6.89; C10 1.65 0.80 5.25; C11 1.31 -0.55 5.57; H12 0.79 -0.88 6.46; C13 1.83 -1.40 4.56; H14 1.74 -2.48 4.52; C15 2.49 -0.58 3.60; H16 2.99 -0.93 2.70; C17 2.39 0.76 4.04; H18 2.81 1.62 3.52; C19 -2.81 2.11 2.29; H20 -3.89 2.02 2.12; H21 -2.30 1.27 0.98; H22 -2.57 3.15 2.59; C23 -2.36 1.16 3.32; C24 -1.73 1.48 4.56; H25 -1.47 2.48 4.90; C26 -1.64 0.29 5.34; H27 -1.28 0.23 6.37; C28 -2.13 -0.78 4.57; H29 -2.19 -1.83 4.87; C30 -2.55 -0.25 3.32; H31 -2.99 -0.82 2.49; C32 0.56 2.88 2.47; H33 1.62 3.11 2.25; H34 -0.07 3.62 1.95; H35 0.40 2.96 3.55; O36 0.24 1.56 2.02; Al(s) -2.38 2.74 0.05; Al(s) 0.07 1.27 0.15"}}, "notes": ["Zr(CH3O)(MeCp)2(CH3)* is taken as it lands from the gas, with no full bond from its Zr to the slab. A form with one may be much lower, and may be the one in which it lands on another face.", "Whatever has over nine atoms other than H is in a wider cell than the rest. Each energy is taken against its own cell's clean slab.", "In RPBE the reactant lies above the free molecule at this structure, so that method's rates here mean little."], "run_times": ["a search for a fragment's poses with the learned potential PET-MAD (176 atoms): 2,183 s on 16 vCPUs (Intel Xeon).", "a search for a step's saddles with the learned potential PET-MAD (176 atoms): 1,697 s on 16 vCPUs (AMD EPYC).", "rev-vdW-DF2 search for a saddle and its ends in our DFT code, with the learned potential PET-MAD choosing the steps, 2 runs (176 atoms): 2,853 to 4,361 s each on 16 vCPUs (Intel Xeon).", "rev-vdW-DF2 relaxation of a slab in our DFT code (140 atoms): 65 s on 16 vCPUs (AMD EPYC).", "rev-vdW-DF2 single point on a slab in our DFT code, with a search for lower electronic states, 3 runs (140 to 176 atoms): 54 to 376 s each on 16 vCPUs (AMD EPYC).", "r²SCAN+rVV10 single point on a slab in our DFT code, with a search for lower electronic states, 2 runs (140 to 176 atoms): 274 to 318 s each on 16 vCPUs (Intel Xeon).", "optB88-vdW single point on a slab in our DFT code, with a search for lower electronic states, 2 runs (140 to 176 atoms): 87 to 110 s each on 16 vCPUs (Intel Xeon).", "RPBE single point on a slab in our DFT code, with a search for lower electronic states, 2 runs (140 to 176 atoms): 33 to 53 s each on 16 vCPUs (AMD EPYC).", "searches for saddles and their ends with a learned potential, and not DFT (176 atoms): 39 s on one shared H100.", "rev-vdW-DF2 force constants of an adsorbate by finite differences in our DFT code, 6 runs (176 atoms): 1,174 to 4,315 s each on 16 vCPUs (AMD EPYC, Intel Xeon)."]}